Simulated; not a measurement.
{"formula": "Ti2TeSe3", "space_group": "Pm", "property": "Bader charges", "method": {"name": "r²SCAN+rVV10, with Bader's analysis of the density", "program": "our DFT code", "known_error": "In our tests on over 100 crystals, our DFT code's and VASP's mean charges of an element differed by 0.01 e in the median, and by about 0.3 e at most, in perchlorates, where our DFT code's match a calculation with all the electrons."}, "notes": ["A Bader charge is not an oxidation state: in a salt it's usually smaller, and in an alloy it also counts how the atoms share the space.", "Our own script averages the atoms' charges, and gives any maximum of the density on a bond between two like atoms of a non-metal or metalloid to those atoms.", "Electrons between the atoms, as in an electride, count as an atom's unless the density has a maximum there.", "The values leave out spin–orbit coupling."], "structure": {"cell": {"a": 6.242, "b": 3.584, "c": 6.321, "beta": 89.86}, "sites": [["Ti", "1a", 0, 0, 0], ["Ti", "1b", 0.4856, 0.5, 0.0051], ["Te", "1a", 0.6609, 0, 0.7164], ["Se", "1a", 0.3255, 0, 0.2386], ["Se", "1b", 0.1596, 0.5, 0.7578], ["Se", "1b", 0.8238, 0.5, 0.2288]], "relaxed_in": "r²SCAN+rVV10", "starting_structure": "a calculated one from the Open Quantum Materials Database"}, "values": {"mean_charges_e": {"Ti": 1.64, "Te": -0.61, "Se": -0.89}, "mean_basin_volumes_Å3": {"Ti": 9.9, "Te": 34.0, "Se": 29.2}}, "ground_state": {"method": "r²SCAN+rVV10", "program": "our DFT code", "energy_above_hull_meV_per_atom": 4, "magnetic_order": "none"}, "run_times": {"this_property": ["Our DFT code, r²SCAN+rVV10 single point with Bader charges (6 atoms, 660 k-points): 19 s on 16 vCPUs (AMD EPYC)."]}}